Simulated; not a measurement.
{"material": "amorphous Ga₀.₈Mg₀.₂O₁.₄ on Si", "family": "amorphous insulators on silicon, germanium and other cubic channels", "design": {"channel": "Si", "host": "Ga", "guest": "Mg", "share": 0.2, "nitrogen": 0}, "what": "one cell of amorphous Ga₀.₈Mg₀.₂O₁.₄", "formula": "Ga40Mg10O70", "method": "Quenched from the melt with the learned potential PET-MAD, which also gave the vibrations, and relaxed with its cell in r²SCAN (our DFT code). The gap with vibrations is from one snapshot, so its difference from the gap at rest is noisy. A gap is at Γ. It passes over one filled level for every 20 anions, and up to as many empty ones that are spread over fewer than ten atoms. The optical permittivity is from r²SCAN in VASP.", "check_against_measurements": {"summary": "This method failed its check, against internal photoemission from one group on 12 channels and photoemission from seven groups on silicon. Between channels, a change in the insulator's conduction edge over the channel's valence edge was 0.68 eV off (root mean square), where 0.5 was allowed and predicting no change gives 0.70. A change of insulator was 0.69 eV off for electrons, against 0.64, and 0.87 for holes, against 0.92. Without silica, both were about twice as far off as predicting no change. Against internal photoemission, the conduction edges of insulators other than silica lay 0.5 eV too low on silicon, on average, and 0.5 eV too high on germanium. Barriers for holes were 0.7 eV too high on average, and Al₂O₃'s and HfO₂'s on silicon 0.9 to 2.3 eV too high. Nine of the alloy channels weren't compared, SiGe among them. The channel's gap, which the barrier for electrons subtracts, is unchecked, as are the density, the permittivity and the bonds.", "properties": {}}, "caveats": ["By our own rule, a cell is partly crystallised if its cations' strongest Bragg peak is over half a perfect crystal's. Glassy ones have 0.15 to 0.4 of it, and some lie between.", "The hybrid's gaps of these glasses can miss those of real films by about 2 eV either way. Silica's is 9.9 eV against a measured 8.9 (Afanas'ev and Stesmans, 2000)."], "quench_ps": 15.3, "partly_crystallised": false, "density_g_cm3": 4.648, "optical_permittivity_zz": 3.338, "gap_ev": {"r2scan": 2.769, "hse06": 3.899, "dielectric_dependent_pbe0": 5.129, "dielectric_dependent_pbe0_with_vibrations": 4.892}, "cations": {"Ga": {"anions_around": 4.325, "median_bond_angstrom": 1.872}, "Mg": {"anions_around": 4.8, "median_bond_angstrom": 2.035}}, "largest_force_left_ev_angstrom": 0.032, "structure_from_learned_potential": {"lattice_angstrom": [[11.404, 0.0, 0.0], [0.0, 11.404, 0.0], [0.0, 0.0, 11.404]], "sites_fractional": [["O", 0.369, 0.8061, 0.4985], ["O", 0.46, 0.3077, 0.9729], ["O", 0.881, 0.3621, 0.4476], ["O", 0.5388, 0.045, 0.5301], ["Ga", 0.3902, 0.6284, 0.9427], ["O", 0.3529, 0.4771, 0.6757], ["Ga", 0.2238, 0.8772, 0.5548], ["O", 0.0372, 0.104, 0.491], ["Ga", 0.3936, 0.3254, 0.3987], ["O", 0.8443, 0.3553, 0.8959], ["O", 0.3139, 0.2058, 0.4722], ["O", 0.9037, 0.1082, 0.8502], ["Ga", 0.9572, 0.9731, 0.5272], ["O", 0.4519, 0.1824, 0.7213], ["Ga", 0.3988, 0.5787, 0.278], ["O", 0.2318, 0.1398, 0.8465], ["Ga", 0.6496, 0.9579, 0.6091], ["Ga", 0.1495, 0.4615, 0.381], ["Ga", 0.496, 0.8604, 0.865], ["Ga", 0.348, 0.9517, 0.049], ["Mg", 0.3332, 0.6603, 0.6898], ["Mg", 0.7258, 0.9554, 0.0188], ["Ga", 0.5942, 0.2503, 0.6948], ["Ga", 0.794, 0.5621, 0.6537], ["O", 0.3773, 0.0355, 0.3191], ["Ga", 0.709, 0.3552, 0.4719], ["Mg", 0.0179, 0.5741, 0.5496], ["O", 0.7938, 0.6945, 0.3263], ["Ga", 0.8831, 0.3792, 0.2905], ["O", 0.2476, 0.5909, 0.8807], ["O", 0.49, 0.9521, 0.1259], ["Ga", 0.6951, 0.2445, 0.1711], ["O", 0.098, 0.917, 0.8395], ["O", 0.0588, 0.5898, 0.3823], ["Mg", 0.3997, 0.1597, 0.8933], ["O", 0.1935, 0.916, 0.3978], ["Ga", 0.3962, 0.118, 0.5843], ["Ga", 0.1968, 0.4554, 0.6738], ["O", 0.6843, 0.4939, 0.5605], ["O", 0.5927, 0.8988, 0.7435], ["O", 0.0096, 0.6903, 0.8499], ["O", 0.5304, 0.5969, 0.3663], ["Ga", 0.2476, 0.7328, 0.1318], ["Ga", 0.5132, 0.7285, 0.4645], ["O", 0.7231, 0.905, 0.1823], ["O", 0.8615, 0.2412, 0.203], ["O", 0.3105, 0.467, 0.3682], ["O", 0.0686, 0.3735, 0.262], ["O", 0.396, 0.2869, 0.2363], ["O", 0.7062, 0.231, 0.5791], ["O", 0.7236, 0.1313, 0.0451], ["Ga", 0.8397, 0.8417, 0.2636], ["Mg", 0.0039, 0.268, 0.5242], ["O", 0.6881, 0.3785, 0.0515], ["O", 0.0378, 0.247, 0.0263], ["O", 0.6922, 0.1686, 0.7973], ["O", 0.3483, 0.1167, 0.0611], ["O", 0.3686, 0.7634, 0.0299], ["O", 0.9716, 0.0061, 0.0734], ["Mg", 0.989, 0.637, 0.2352], ["Ga", 0.6403, 0.6655, 0.0067], ["Ga", 0.0887, 0.3869, 0.1039], ["Mg", 0.5517, 0.0231, 0.3629], ["O", 0.9325, 0.4962, 0.6909], ["Ga", 0.1588, 0.2598, 0.9121], ["O", 0.6061, 0.6725, 0.1615], ["Ga", 0.5755, 0.8291, 0.1848], ["O", 0.1522, 0.6178, 0.6531], ["O", 0.8585, 0.9012, 0.4171], ["O", 0.517, 0.3547, 0.5004], ["O", 0.6136, 0.8224, 0.9721], ["O", 0.228, 0.3605, 0.0266], ["O", 0.8437, 0.8724, 0.9157], ["O", 0.4948, 0.6366, 0.6018], ["Mg", 0.5955, 0.7274, 0.7051], ["O", 0.5267, 0.849, 0.3408], ["Ga", 0.9836, 0.1521, 0.1452], ["Ga", 0.9684, 0.9755, 0.9112], ["Ga", 0.2368, 0.9842, 0.784], ["Ga", 0.346, 0.8735, 0.3469], ["O", 0.7382, 0.6624, 0.7679], ["O", 0.1189, 0.3703, 0.7959], ["O", 0.321, 0.7234, 0.2737], ["Ga", 0.85, 0.7201, 0.8702], ["Ga", 0.7922, 0.2027, 0.923], ["O", 0.7951, 0.62, 0.9898], ["Ga", 0.797, 0.7595, 0.4746], ["O", 0.5379, 0.5561, 0.9485], ["Ga", 0.105, 0.5991, 0.9502], ["O", 0.5897, 0.1503, 0.2515], ["O", 0.272, 0.0222, 0.6263], ["O", 0.0559, 0.8609, 0.598], ["Ga", 0.8198, 0.1451, 0.6922], ["Ga", 0.4358, 0.1268, 0.1943], ["O", 0.9883, 0.8113, 0.2189], ["Ga", 0.0774, 0.9408, 0.1908], ["O", 0.8686, 0.506, 0.189], ["O", 0.6532, 0.8011, 0.5404], ["Mg", 0.1893, 0.0912, 0.3962], ["O", 0.2146, 0.8942, 0.1247], ["O", 0.1223, 0.6396, 0.1085], ["Mg", 0.6837, 0.5644, 0.2765], ["O", 0.811, 0.0008, 0.6199], ["Ga", 0.5089, 0.4751, 0.6144], ["O", 0.0903, 0.0905, 0.2491], ["O", 0.8813, 0.6745, 0.5718], ["O", 0.5858, 0.4008, 0.7581], ["Ga", 0.3733, 0.3691, 0.097], ["O", 0.0065, 0.4787, 0.9972], ["Ga", 0.0961, 0.7671, 0.7323], ["Ga", 0.9552, 0.3679, 0.7776], ["O", 0.7008, 0.3801, 0.305], ["O", 0.2512, 0.8179, 0.7127], ["O", 0.4522, 0.7153, 0.812], ["Ga", 0.838, 0.4649, 0.0284], ["O", 0.3778, 0.9684, 0.884], ["O", 0.9372, 0.2483, 0.6749], ["O", 0.3782, 0.5279, 0.1262], ["O", 0.121, 0.4019, 0.5336], ["Ga", 0.5786, 0.4024, 0.9231]]}, "structure_after_r2scan": {"lattice_angstrom": [[11.26, -0.065, -0.015], [-0.065, 11.388, 0.01], [-0.015, 0.01, 11.567]], "sites_fractional": [["O", 0.3655, 0.7952, 0.5024], ["O", 0.4588, 0.3068, 0.9774], ["O", 0.8828, 0.3612, 0.4476], ["O", 0.5356, 0.0457, 0.5286], ["Ga", 0.3841, 0.6336, 0.9184], ["O", 0.3543, 0.4869, 0.6711], ["Ga", 0.222, 0.8816, 0.5591], ["O", 0.0395, 0.1073, 0.489], ["Ga", 0.3939, 0.3235, 0.3979], ["O", 0.8408, 0.3554, 0.8957], ["O", 0.3136, 0.2036, 0.4711], ["O", 0.9061, 0.108, 0.8497], ["Ga", 0.9591, 0.976, 0.5271], ["O", 0.4512, 0.1839, 0.7227], ["Ga", 0.4004, 0.5764, 0.2846], ["O", 0.2298, 0.1415, 0.8495], ["Ga", 0.6507, 0.962, 0.6046], ["Ga", 0.149, 0.4598, 0.3836], ["Ga", 0.4982, 0.8635, 0.8564], ["Ga", 0.3511, 0.9455, 0.0454], ["Mg", 0.3391, 0.6728, 0.6605], ["Mg", 0.7223, 0.953, 0.0216], ["Ga", 0.5966, 0.2521, 0.6995], ["Ga", 0.7959, 0.5621, 0.6557], ["O", 0.3743, 0.0317, 0.3177], ["Ga", 0.709, 0.354, 0.4738], ["Mg", 0.0193, 0.5704, 0.5478], ["O", 0.795, 0.6958, 0.327], ["Ga", 0.8806, 0.3786, 0.2919], ["O", 0.2392, 0.5808, 0.8776], ["O", 0.492, 0.9462, 0.1253], ["Ga", 0.6939, 0.2421, 0.167], ["O", 0.0982, 0.9164, 0.8408], ["O", 0.0594, 0.5887, 0.3823], ["Mg", 0.3994, 0.1601, 0.8956], ["O", 0.1932, 0.9154, 0.4047], ["Ga", 0.396, 0.1224, 0.5859], ["Ga", 0.1963, 0.4628, 0.6815], ["O", 0.6862, 0.4884, 0.5662], ["O", 0.5973, 0.9032, 0.7389], ["O", 0.0077, 0.6909, 0.8515], ["O", 0.5359, 0.5992, 0.3667], ["Ga", 0.2546, 0.7248, 0.1299], ["Ga", 0.5185, 0.7294, 0.4634], ["O", 0.7244, 0.9049, 0.1838], ["O", 0.8598, 0.2397, 0.2048], ["O", 0.312, 0.4656, 0.3744], ["O", 0.0686, 0.3741, 0.2622], ["O", 0.3908, 0.283, 0.238], ["O", 0.7063, 0.2312, 0.5831], ["O", 0.7232, 0.1301, 0.0434], ["Ga", 0.8422, 0.8432, 0.2653], ["Mg", 0.0061, 0.27, 0.5276], ["O", 0.6846, 0.3797, 0.0543], ["O", 0.0344, 0.2478, 0.029], ["O", 0.6926, 0.1665, 0.7985], ["O", 0.348, 0.1105, 0.0602], ["O", 0.3649, 0.7586, 0.0185], ["O", 0.9739, 0.0068, 0.0706], ["Mg", 0.9904, 0.6365, 0.2369], ["Ga", 0.6314, 0.6665, 0.008], ["Ga", 0.088, 0.3886, 0.1056], ["Mg", 0.5489, 0.0266, 0.3635], ["O", 0.9349, 0.4963, 0.693], ["Ga", 0.157, 0.2611, 0.9156], ["O", 0.6055, 0.6736, 0.1616], ["Ga", 0.5756, 0.828, 0.1924], ["O", 0.1516, 0.6227, 0.6512], ["O", 0.8628, 0.9022, 0.4163], ["O", 0.5169, 0.354, 0.5004], ["O", 0.6122, 0.8209, 0.9643], ["O", 0.2278, 0.3598, 0.0299], ["O", 0.8426, 0.8718, 0.9196], ["O", 0.5058, 0.6369, 0.5974], ["Mg", 0.6015, 0.7324, 0.7005], ["O", 0.526, 0.8512, 0.3447], ["Ga", 0.9827, 0.1512, 0.1467], ["Ga", 0.9687, 0.9753, 0.9114], ["Ga", 0.2366, 0.9867, 0.7854], ["Ga", 0.3426, 0.8689, 0.351], ["O", 0.7406, 0.6642, 0.7655], ["O", 0.1196, 0.3706, 0.7989], ["O", 0.3242, 0.7223, 0.2727], ["Ga", 0.8466, 0.7203, 0.8735], ["Ga", 0.7939, 0.2007, 0.9225], ["O", 0.7876, 0.6181, 0.9884], ["Ga", 0.8015, 0.7598, 0.4737], ["O", 0.5282, 0.5573, 0.9461], ["Ga", 0.1004, 0.5997, 0.9521], ["O", 0.5877, 0.1496, 0.2483], ["O", 0.2724, 0.0248, 0.6301], ["O", 0.0534, 0.8637, 0.6019], ["Ga", 0.8214, 0.1446, 0.6946], ["Ga", 0.4304, 0.1242, 0.1944], ["O", 0.9899, 0.8103, 0.2169], ["Ga", 0.0797, 0.9392, 0.1822], ["O", 0.8667, 0.5059, 0.1897], ["O", 0.6575, 0.8059, 0.5381], ["Mg", 0.1899, 0.09, 0.3925], ["O", 0.2194, 0.8875, 0.1262], ["O", 0.1227, 0.6361, 0.1087], ["Mg", 0.6865, 0.5639, 0.2744], ["O", 0.8133, 0.0039, 0.6171], ["Ga", 0.512, 0.4751, 0.6141], ["O", 0.0908, 0.0867, 0.2471], ["O", 0.8825, 0.6709, 0.5686], ["O", 0.5844, 0.4017, 0.7623], ["Ga", 0.374, 0.3697, 0.1012], ["O", 0.0028, 0.4778, 0.9994], ["Ga", 0.0955, 0.7659, 0.7328], ["Ga", 0.9541, 0.3681, 0.7795], ["O", 0.7001, 0.381, 0.3092], ["O", 0.2515, 0.8206, 0.713], ["O", 0.4509, 0.7202, 0.7976], ["Ga", 0.8347, 0.4655, 0.0299], ["O", 0.3801, 0.9695, 0.8825], ["O", 0.9394, 0.2492, 0.6764], ["O", 0.3782, 0.5247, 0.1383], ["O", 0.1216, 0.4069, 0.5376], ["Ga", 0.5754, 0.4044, 0.9244]]}, "run_times": ["r²SCAN and HSE06 on the channel's crystal in our DFT code (8 atoms): 26 s on 16 vCPUs (Intel Xeon).", "melt, quench and vibrations of the glass with PET-MAD, 6 runs (120 atoms): 1,311 to 3,586 s each on 4 vCPUs (AMD EPYC, Intel Xeon).", "r²SCAN relaxation of the glass in our DFT code, 6 runs (120 atoms): 123 to 498 s each on 16 vCPUs (AMD EPYC, Intel Xeon).", "levels of the glass in our DFT code, once with HSE06 and twice with dielectric-dependent PBE0, 6 runs (120 atoms): 364 to 600 s each on 16 vCPUs (AMD EPYC).", "melt and quench of the insulator on the channel with PET-MAD, 10 runs (236 atoms): 533 to 1,902 s each on 16 vCPUs (AMD EPYC, Intel Xeon).", "r²SCAN relaxation of the stack in our DFT code, 10 runs (236 atoms): 126 to 363 s each on 16 vCPUs (AMD EPYC, Intel Xeon)."]}